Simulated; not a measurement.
{"formula": "Y5As4Te", "space_group": "Immm", "property": "plasma frequency and Fermi velocity", "method": {"name": "r²SCAN+rVV10", "program": "The DFT code and BoltzTraP2 26.3.1", "known_error": "In our tests on 28 metals, its plasma frequencies missed the measured ones by 13% in the median and were mostly too high, most of all in the magnets Fe and FeSn, at 1.7 and 2.6 times the measured."}, "notes": ["BoltzTraP2 interpolated the bands from 410 irreducible k-points. The sums over the Fermi surface are at 300 K, without spin–orbit coupling. The plasma frequency is Drude's, unscreened. All electrons are taken to have one mean free path λ, which isn't calculated. Correlations that make electrons heavier are left out."], "caution": "The crystal's structure or ground state is in some doubt; see the notes after the results.", "structure": {"cell": {"a": 4.139, "b": 5.88, "c": 20.795}, "sites": [["Y", "2a", 0, 0, 0], ["Y", "4i", 0, 0, 0.1986], ["Y", "4i", 0, 0, 0.389], ["As", "4j", 0.5, 0, 0.0994], ["As", "4j", 0.5, 0, 0.297], ["Te", "2d", 0.5, 0, 0.5]], "relaxed_in": "r²SCAN+rVV10", "starting_structure": "a calculated one from the Alexandria database"}, "values": {"plasma_frequency_eV": 3.22, "rms_fermi_velocity_1e5_m_per_s": 7.41, "resistivity_times_mean_free_path_1e-16_ohm_m2": 36.1, "lowest_plasma_frequency_eV": 2.71, "highest_plasma_frequency_eV": 3.59, "resistivity_times_mean_free_path_along_best_axis_1e-16_ohm_m2": 29.5, "resistivity_times_mean_free_path_along_worst_axis_1e-16_ohm_m2": 49.2}, "ground_state": {"method": "r²SCAN+rVV10", "program": "dft", "energy_above_hull_meV_per_atom": 15, "magnetic_order": "none"}, "notes_on_the_results": {"notes": ["The plasma frequency is 3.59 eV along b, 3.30 along a and 2.71 along c, with a root mean square of 3.22. On their own k-mesh, these sums have 0.18 states per eV and atom at the Fermi level.", "The resistivity times λ is 29.5 × 10⁻¹⁶ Ω m² along b, 34.5 along a and 49.2 along c, with a harmonic mean of 36.1.", "The remaining notes are on the crystal's structure and ground state.", "Another structure of this formula, one built by analogy with a form of Th₅As₄Te, in space group C2/m, lies 13 meV per atom below the crystal."]}, "run_times": {"this_property": ["r²SCAN+rVV10 single point with band energies, 5 runs (10 atoms, 240 k-points): from 13 s (bands at 65 k-points) to 23 s (bands at 410 k-points) on 16 vCPUs (AMD EPYC), summing to 94 s.", "BoltzTraP2, band interpolation and Boltzmann transport, 3 runs (10 atoms, 4 bands): from 4 s (65 irreducible k-points) to 4 s (410 irreducible k-points) on 4 vCPUs (AMD EPYC), summing to 12 s.", "Together these used 26 vCPU-minutes."]}}